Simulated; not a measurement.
{"formula": "Hf3Cu4Si4", "space_group": "Immm", "property": "electric field gradients and quadrupole couplings", "method": {"name": "r²SCAN", "program": "dft", "known_error": "In our tests on 74 crystals, 83 quadrupole couplings of various elements lay typically 10% from the measured ones, and within 25% four times in five, though small ones can be far off."}, "notes": ["The gradients are for atoms at rest. Vzz is the tensor's principal value of largest size. A coupling is the size of eQVzz/h, for the isotope's tabulated quadrupole moment Q (Stone, IAEA, INDC(NDS)-0833, 2021). A site's number counts its element's sites in the structure's order.", "Spin–orbit coupling is left out, which can move the gradients at and beside Hf. In our tests it moved some heavy elements' by next to nothing, and Bi's in Bi₂Se₃ by over half.", "The remaining notes are on the crystal's structure and ground state.", "A crystal with this formula and space group has been made, but this one began from another, predicted structure, and needn't have the same arrangement of atoms."], "caution": "The crystal's structure or ground state is in some doubt; see the notes after the results.", "values": {"sites": {"Hf1": {"Vzz_1e21_V_per_m2": 7.3, "asymmetry": 0.17, "isotope": "177Hf", "quadrupole_coupling_size_MHz": 595, "highest_NQR_line_MHz": 127}, "Hf2": {"Vzz_1e21_V_per_m2": 10.3, "asymmetry": 0.19, "isotope": "177Hf", "quadrupole_coupling_size_MHz": 840, "highest_NQR_line_MHz": 179}, "Cu1": {"Vzz_1e21_V_per_m2": 0.42, "asymmetry": 0.4, "Vzz_axis": "along b", "isotope": "63Cu", "quadrupole_coupling_size_MHz": 2.25, "highest_NQR_line_MHz": 1.15}, "Cu2": {"Vzz_1e21_V_per_m2": -1.86, "asymmetry": 0.17, "Vzz_axis": "along a", "isotope": "63Cu", "quadrupole_coupling_size_MHz": 9.91, "highest_NQR_line_MHz": 4.98}, "Si1": {"Vzz_1e21_V_per_m2": -2.02, "asymmetry": 0.18}, "Si2": {"Vzz_1e21_V_per_m2": 0.56, "asymmetry": 0.06}}}, "structure": {"cell": {"a": 3.641, "b": 3.814, "c": 23.478}, "sites": [["Hf", "2a", 0, 0, 0], ["Hf", "4j", 0.5, 0, 0.3554], ["Cu", "4i", 0, 0, 0.2518], ["Cu", "4j", 0.5, 0, 0.0952], ["Si", "4i", 0, 0, 0.4511], ["Si", "4j", 0.5, 0, 0.1892]], "relaxed_in": "r²SCAN", "starting_structure": "a calculated one from the Alexandria database"}, "ground_state": {"method": "r²SCAN", "program": "dft", "energy_above_hull_meV_per_atom": 14, "magnetic_order": "none"}, "notes_on_the_results": {"notes": ["By Löwdin's projections, Cu1's d orbitals hold 9.68 electrons, and dxy + dx²−y² − (dxz + dyz)/2 − dz² is −0.01, with z along the axis of Vzz; Cu2's d orbitals hold 9.64 electrons, and dxy + dx²−y² − (dxz + dyz)/2 − dz² is −0.08, with z along the axis of Vzz. These counts move charge from anions to cations, so they compare only between sites with like neighbours, and to about 0.03 electron. A positive imbalance makes Vzz more positive, but uneven p orbitals, which aren't counted, often outweigh it.", "At Hf1, Hf2, Si1 and Si2, a coarser mesh of k-points may change the gradient by up to a quarter, or by 0.04 × 10²¹ V/m² where it is small.", "The remaining notes are on the crystal's structure and ground state.", "Another structure of this formula, one from the Materials Project in space group Immm too but with its atoms arranged differently, lies 11 meV per atom below the crystal."]}, "run_times": {"this_property": ["r²SCAN single point with electric field gradients, 2 runs (11 atoms): 23 s (675 k-points) and 36 s (1,152 k-points) on 16 vCPUs (Intel Xeon).", "r²SCAN single point (11 atoms, 675 k-points): 33 s on 16 vCPUs (Intel Xeon).", "Together these used 25 vCPU-minutes."]}}